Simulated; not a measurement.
{"formula": "CaLa2NiPt8", "space_group": "R-3m", "property": "plasma frequency and Fermi velocity", "method": {"name": "r²SCAN", "program": "The DFT code and BoltzTraP2 26.3.1", "known_error": "In our tests on 28 metals, its plasma frequencies missed the measured ones by 13% in the median and were mostly too high, most of all in the magnets Fe and FeSn, at 1.7 and 2.6 times the measured."}, "notes": ["BoltzTraP2 interpolated the bands from 98 irreducible k-points. The sums over the Fermi surface are at 300 K, without spin–orbit coupling. The plasma frequency is Drude's, unscreened. All electrons are taken to have one mean free path λ, which isn't calculated. Correlations that make electrons heavier are left out.", "These are the figures of the magnetic order that is given, and can change much with that order.", "The remaining notes are on the crystal's structure and ground state.", "r²SCAN can give a metal moments that are too large, or that the real one lacks, and can choose the wrong order."], "caution": "The crystal's structure or ground state is in some doubt; see the notes after the results.", "values": {"plasma_frequency_eV": 3.01, "rms_fermi_velocity_1e5_m_per_s": 3.46, "resistivity_times_mean_free_path_1e-16_ohm_m2": 20.6, "lowest_plasma_frequency_eV": 1.85, "highest_plasma_frequency_eV": 3.45, "resistivity_times_mean_free_path_along_best_axis_1e-16_ohm_m2": 16.2, "resistivity_times_mean_free_path_along_worst_axis_1e-16_ohm_m2": 44.2, "spin_polarisation_of_current_percent": -12}, "structure": {"cell": {"a": 5.443, "c": 26.235}, "sites": [["Ca", "3a", 0, 0, 0], ["La", "6c", 0, 0, 0.139], ["Ni", "3b", 0, 0, 0.5], ["Pt", "6c", 0, 0, 0.3322], ["Pt", "18h", 0.1664, 0.8336, 0.2471]], "relaxed_in": "r²SCAN", "starting_structure": "a calculated one from the Open Quantum Materials Database"}, "ground_state": {"method": "r²SCAN", "program": "dft", "energy_above_hull_meV_per_atom": 94, "magnetic_order": "ferromagnetic", "kind_of_order_is_decided_in_this_method": false}, "notes_on_the_results": {"notes": ["The plasma frequency is 3.45 eV in the ab plane and 1.85 along c, with a root mean square of 3.01.", "The resistivity times λ is 16.2 × 10⁻¹⁶ Ω m² in the ab plane and 44.2 along c, with a harmonic mean of 20.6.", "The mean plasma frequency is 2.00 eV for the majority spin and 2.25 eV for the minority spin, which add in squares. In these sums the two spins have 0.22 and 0.32 states per eV and atom, with root-mean-square velocities of 3.62 and 3.35 × 10⁵ m/s. With one relaxation time, the current's spin polarisation is 12%, in favour of the minority spin.", "The remaining notes are on the crystal's structure and ground state.", "The magnetic order is undecided, since the lowest states are too close to rank with confidence."]}, "run_times": {"this_property": ["r²SCAN single point with band energies, 3 runs (12 atoms, 512 k-points, spin-polarised): from 34 s (bands at 48 k-points) to 1.8 min (bands at 320 k-points) on 16 vCPUs (Intel Xeon), summing to 3.0 min.", "BoltzTraP2, band interpolation and Boltzmann transport, 2 runs (12 atoms): 4 s (15 bands, 48 irreducible k-points) and 5 s (16 bands, 98 irreducible k-points) on 4 vCPUs (Intel Xeon).", "Together these used 48 vCPU-minutes."]}}